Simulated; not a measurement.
{"material": "amorphous SiO₂/largely crystalline HfO₂ with an oxide layer of 50% Dy and 50% Nb", "family": "dipole layers between amorphous silica and largely crystalline hafnia", "design": {"dopant": "Dy", "codopant": "Nb", "share": 50}, "added_cations_1e14_per_cm2": {"Dy": 3.63, "Nb": 3.63}, "method": "Learned potentials made this structure. NEP89 quenched the two films, and PET-MAD relaxed them, and then, with every mass set to 25 u, melted the middle of the stack at 5000 K, held it at 3200 K for 4.5 ps, cooled it to 1400 K in 9 ps and then to 100 K, and relaxed it. r²SCAN in our DFT code at 500 eV (PAW, Γ point, dipole correction) then relaxed it for up to 12 steps, towards 0.12 eV/Å. Atoms tagged 0 stayed where the potentials put them, and those tagged 2 moved as one body. The undoped stacks' and crystalline oxides' values were calculated beforehand in our DFT code, with the same PAW files. A threshold shift is the vacuum step of a blank, which is the same stack with a layer of HfO₂, less this stack's. The learned potential is poor for open 4f shells, so it melted Y in place of Dy, and only the DFT relaxation tells the two apart. There Dy is trivalent, with its 4f electrons held in the core, so their levels are left out of the gap.", "check_against_measurements": "This method missed its check: for six elements, differences between mean shifts were 0.32 V off, where 0.25 was allowed and predicting no change gives 0.44. That supports a large change's direction, and not its size. The other quantities are unchecked. Measured with Dy alone, in other stacks: about −0.25 V from a 1 nm cap, of which an unknown share reached the interface (Van Elshocht et al., Journal of Vacuum Science and Technology B 27, 209, 2009). No measured shift was compared for Nb.", "limits": "There is no silicon channel, gate metal or fixed charge, and the layer was put at the interface by hand. The potentials have no explicit long-range electrostatics. PET-MAD's energies favour large dipoles more than r²SCAN's do, so it probably exaggerates differences between layers. The slab's free faces can set its gap. The melt's height is fixed by an assumed volume for each oxide, which the added thickness mostly repeats.", "note": "This is one small glass. Its step scatters from glass to glass by 0.6 to 1.2 V, depending on the layer, so only the mean of many is a prediction. A state's shares are as our DFT code divides it among the atoms, and another division would give other shares.", "caution": "Some of these results are doubtful; see the notes after them.", "zero_of_the_shifts": "The blank only adds HfO₂ to HfO₂, which should shift nothing, yet its vacuum step lies 0.26 ± 0.05 V from that of the stack with no layer, for an unknown cause. So the zero of these shifts is unsure by about that much, and those from the blank were mostly more negative than the measured ones.", "threshold_shift_of_all_cells_V": {"mean": -0.308, "standard_error": 0.074, "cells": 126, "mean_from_the_stack_with_no_layer": -0.041}, "r2SCAN": {"vacuum_step_hafnia_less_silica_eV": -1.663, "slab_gap_eV": 2.829, "highest_filled_state_shares": {"Si": 0.0, "O": 0.94, "Hf": 0.02, "Nb": 0.01, "Dy": 0.02}, "lowest_empty_state_shares": {"Si": 0.03, "O": 0.31, "Hf": 0.0, "Nb": 0.66, "Dy": 0.0}, "threshold_shift_V": 0.063, "largest_force_left_eV_per_angstrom": 0.511, "dopants": {"Dy": {"effective_coordination_number": 4.85, "oxygen_bond_angstrom": 2.234, "share_of_its_oxygens_on_Si": 0.47, "share_of_its_oxygens_on_Hf": 0.37}, "Nb": {"effective_coordination_number": 4.42, "oxygen_bond_angstrom": 1.911, "share_of_its_oxygens_on_Si": 0.26, "share_of_its_oxygens_on_Hf": 0.53}}, "Si_O_Si_bridges": 40, "oxygens_on_one_Si": 16, "O_O_bonds": 0}, "structure_from_the_learned_potentials": {"cell_angstrom": [10.5, 10.5, 29.0], "elements": "Si Si Si Si O Si O O O O O O O O Si O Si O O O O Si Si O Si O Si Si O Si O Si O O Si O O Si Si O Si O O O Si O Si O O O O O O O O Si O O O Si O O O O O O Si O O O Si O O O O Hf Hf Hf O O Hf O Hf O Hf O O Hf O O Hf Hf O O Hf Hf O O Hf Hf O O O O Hf O O Hf O Hf O O Hf O O O O O O O Hf O O O O Hf Hf O O O O O Hf Hf O O O O O O O O Hf Hf O Nb O O O Dy O O O Dy O Dy O Nb O Nb O O Nb Dy O O O O", "tags": "101101010100101010011001100100000010100100011100110111110010110101011110122222222111122111122121111111221112212121212212111211212211122212122222111111111111111111111111", "positions_angstrom": [[5.931, 8.047, 14.326], [0.029, 0.477, 6.031], [6.182, 0.182, 10.992], [1.347, 0.939, 9.608], [0.359, 4.674, 5.392], [6.955, 2.905, 10.7], [9.82, 3.483, 7.414], [9.687, 0.029, 12.195], [0.684, 6.24, 7.601], [7.421, 7.548, 14.032], [0.181, 1.954, 5.379], [3.672, 9.9, 7.683], [10.396, 7.212, 9.973], [10.15, 7.222, 5.403], [4.555, 3.92, 9.324], [7.643, 7.976, 5.48], [10.397, 5.918, 8.991], [6.54, 6.491, 7.279], [8.519, 3.264, 5.111], [5.7, 10.392, 9.462], [4.842, 0.53, 11.831], [5.299, 6.483, 8.29], [2.772, 0.63, 7.082], [1.096, 4.152, 16.438], [8.664, 9.477, 11.412], [7.267, 3.893, 7.333], [9.726, 9.904, 8.552], [6.442, 6.833, 16.932], [4.418, 3.445, 7.782], [9.18, 8.419, 5.907], [9.658, 9.838, 5.231], [4.358, 3.107, 6.212], [4.987, 6.878, 5.2], [2.139, 1.494, 8.31], [7.344, 3.111, 13.632], [1.559, 10.446, 6.239], [7.069, 9.514, 11.71], [0.732, 6.16, 5.971], [6.57, 6.749, 5.69], [5.17, 7.965, 8.888], [3.713, 6.039, 5.863], [9.44, 8.628, 7.526], [3.912, 6.239, 7.467], [5.578, 2.82, 9.927], [4.473, 9.394, 9.043], [2.867, 9.818, 13.042], [8.556, 4.02, 8.288], [9.779, 0.637, 7.475], [7.321, 1.354, 11.031], [10.255, 5.835, 12.504], [2.232, 6.563, 5.47], [0.068, 1.862, 10.084], [5.412, 5.332, 9.395], [9.218, 8.101, 12.008], [8.194, 3.374, 9.758], [10.486, 7.173, 11.597], [7.074, 5.351, 5.04], [8.817, 5.601, 8.611], [6.645, 8.181, 17.87], [9.993, 3.36, 5.802], [0.535, 4.753, 9.869], [2.287, 0.896, 10.932], [3.708, 4.437, 5.515], [0.718, 9.982, 9.234], [3.584, 1.677, 6.123], [5.888, 0.434, 18.3], [7.146, 3.866, 5.708], [3.27, 3.999, 10.224], [3.538, 9.275, 10.383], [8.729, 9.792, 9.807], [3.358, 10.361, 11.61], [5.812, 2.971, 5.478], [9.651, 0.559, 18.408], [0.8, 6.752, 23.907], [7.804, 6.752, 23.9], [4.303, 0.133, 22.43], [6.052, 2.798, 23.53], [7.803, 0.135, 22.431], [6.053, 4.268, 22.137], [9.555, 6.797, 21.944], [9.552, 2.797, 23.537], [7.747, 5.908, 16.715], [0.794, 4.467, 18.437], [2.626, 2.991, 18.13], [5.913, 0.625, 15.862], [6.054, 6.796, 21.944], [9.554, 4.268, 22.146], [4.298, 4.426, 18.473], [1.38, 1.715, 15.361], [4.341, 5.711, 20.28], [7.884, 9.767, 18.481], [7.803, 5.383, 22.427], [7.799, 3.945, 23.957], [0.858, 5.67, 20.311], [0.803, 5.385, 22.433], [7.915, 4.455, 18.404], [0.795, 2.983, 19.893], [4.472, 8.289, 19.807], [0.772, 9.618, 18.579], [2.543, 1.796, 19.891], [0.665, 10.017, 16.562], [4.291, 2.97, 19.982], [2.55, 1.548, 21.947], [2.552, 9.521, 22.146], [9.537, 1.911, 19.876], [0.84, 0.426, 20.304], [2.537, 5.605, 18.396], [0.801, 0.135, 22.433], [6.055, 1.545, 21.947], [6.124, 7.121, 19.882], [2.549, 6.799, 21.949], [4.016, 4.263, 16.402], [4.303, 5.384, 22.428], [9.687, 5.675, 18.409], [4.304, 6.75, 23.903], [4.253, 0.439, 20.268], [9.552, 9.52, 22.141], [4.304, 3.943, 23.955], [2.725, 5.681, 13.138], [6.054, 9.517, 22.14], [6.069, 1.89, 19.788], [7.777, 0.47, 20.198], [7.715, 5.664, 20.107], [0.802, 1.503, 23.908], [4.341, 9.698, 16.722], [9.553, 7.116, 19.84], [2.553, 2.797, 23.533], [9.436, 3.131, 17.982], [7.801, 9.194, 23.958], [0.8, 9.195, 23.958], [9.515, 8.529, 18.318], [1.44, 7.778, 11.964], [2.536, 6.996, 19.84], [2.552, 8.047, 23.534], [4.303, 9.192, 23.957], [0.803, 3.945, 23.96], [7.773, 8.263, 20.136], [7.803, 1.502, 23.906], [0.794, 8.161, 20.082], [4.302, 1.501, 23.902], [2.553, 4.27, 22.144], [9.552, 1.548, 21.95], [6.053, 8.046, 23.53], [9.552, 8.046, 23.53], [2.526, 8.474, 18.341], [4.064, 9.754, 18.543], [5.882, 9.647, 14.623], [6.606, 1.994, 14.536], [7.843, 3.01, 20.024], [9.88, 1.238, 16.322], [6.137, 3.356, 18.233], [8.82, 2.498, 13.169], [2.542, 0.445, 18.368], [1.753, 4.472, 11.579], [2.25, 7.985, 14.899], [8.834, 6.096, 14.317], [5.689, 5.972, 18.145], [2.856, 7.498, 13.283], [1.001, 2.617, 12.627], [10.065, 1.849, 11.93], [7.833, 0.233, 16.58], [3.972, 1.545, 15.781], [2.649, 3.01, 16.197], [2.524, 10.231, 15.313], [4.783, 7.703, 13.232], [6.763, 3.589, 12.162], [7.709, 4.408, 14.465], [5.513, 7.192, 15.691]]}, "structure_after_r2SCAN": {"cell_angstrom": [10.5, 10.5, 29.0], "elements": "Si Si Si Si O Si O O O O O O O O Si O Si O O O O Si Si O Si O Si Si O Si O Si O O Si O O Si Si O Si O O O Si O Si O O O O O O O O Si O O O Si O O O O O O Si O O O Si O O O O Hf Hf Hf O O Hf O Hf O Hf O O Hf O O Hf Hf O O Hf Hf O O Hf Hf O O O O Hf O O Hf O Hf O O Hf O O O O O O O Hf O O O O Hf Hf O O O O O Hf Hf O O O O O O O O Hf Hf O Nb O O O Dy O O O Dy O Dy O Nb O Nb O O Nb Dy O O O O", "tags": "101101010100101010011001100100000010100100011100110111110010110101011110122222222111122111122121111111221112212121212212111211212211122212122222111111111111111111111111", "positions_angstrom": [[5.812, 8.307, 13.811], [0.029, 0.477, 6.031], [6.147, 0.216, 11.002], [1.308, 0.982, 9.594], [0.359, 4.674, 5.392], [6.882, 3.018, 10.697], [9.82, 3.483, 7.414], [9.598, 0.441, 11.99], [0.684, 6.24, 7.601], [7.274, 7.663, 13.674], [0.181, 1.954, 5.379], [3.672, 9.9, 7.683], [10.193, 7.318, 9.93], [10.15, 7.222, 5.403], [4.482, 3.984, 9.305], [7.643, 7.976, 5.48], [10.355, 6.002, 8.978], [6.54, 6.491, 7.279], [8.519, 3.264, 5.111], [5.7, 10.404, 9.468], [4.775, 0.527, 11.794], [5.299, 6.483, 8.29], [2.772, 0.63, 7.082], [0.851, 4.589, 15.792], [8.727, 9.684, 11.377], [7.267, 3.893, 7.333], [9.726, 9.904, 8.552], [6.05, 7.261, 16.42], [4.418, 3.445, 7.782], [9.18, 8.419, 5.907], [9.658, 9.838, 5.231], [4.358, 3.107, 6.212], [4.987, 6.878, 5.2], [2.139, 1.494, 8.31], [7.375, 3.293, 13.633], [1.559, 10.446, 6.239], [7.127, 9.6, 11.683], [0.732, 6.16, 5.971], [6.57, 6.749, 5.69], [5.16, 7.964, 8.897], [3.713, 6.039, 5.863], [9.44, 8.628, 7.526], [3.912, 6.239, 7.467], [5.467, 2.91, 10.032], [4.476, 9.402, 9.024], [2.638, 9.823, 12.836], [8.556, 4.02, 8.288], [9.779, 0.637, 7.475], [7.209, 1.475, 11.091], [10.008, 5.992, 12.482], [2.232, 6.563, 5.47], [0.004, 1.899, 9.92], [5.436, 5.332, 9.385], [9.539, 8.486, 12.085], [8.222, 3.324, 9.771], [10.429, 7.237, 11.54], [7.074, 5.351, 5.04], [8.817, 5.601, 8.611], [6.276, 8.626, 17.313], [9.993, 3.36, 5.802], [0.452, 4.876, 9.922], [2.272, 1.042, 10.889], [3.708, 4.437, 5.515], [0.702, 9.993, 9.272], [3.584, 1.677, 6.123], [5.566, 0.856, 17.706], [7.146, 3.866, 5.708], [3.181, 4.161, 10.16], [3.452, 9.344, 10.281], [8.676, 9.871, 9.755], [3.278, 10.414, 11.5], [5.812, 2.971, 5.478], [9.374, 0.925, 17.798], [0.516, 7.179, 23.288], [7.52, 7.178, 23.281], [4.02, 0.56, 21.811], [5.769, 3.224, 22.911], [7.519, 0.562, 21.812], [5.769, 4.695, 21.519], [9.271, 7.223, 21.326], [9.268, 3.224, 22.918], [7.394, 6.388, 16.3], [0.55, 4.832, 17.788], [2.311, 3.378, 17.5], [5.614, 0.879, 15.393], [5.77, 7.222, 21.326], [9.27, 4.695, 21.527], [4.001, 4.804, 17.877], [1.134, 2.074, 14.849], [4.036, 6.107, 19.704], [7.63, 10.154, 17.898], [7.52, 5.81, 21.808], [7.515, 4.372, 23.339], [0.557, 6.075, 19.688], [0.519, 5.812, 21.814], [7.681, 4.804, 17.792], [0.529, 3.381, 19.289], [4.169, 8.688, 19.252], [0.463, 9.998, 17.95], [2.249, 2.184, 19.251], [0.301, 10.34, 15.944], [4.003, 3.338, 19.368], [2.266, 1.975, 21.329], [2.268, 9.948, 21.527], [9.292, 2.289, 19.245], [0.564, 0.828, 19.681], [2.258, 5.995, 17.794], [0.517, 0.562, 21.814], [5.771, 1.972, 21.328], [5.836, 7.525, 19.297], [2.265, 7.226, 21.33], [3.826, 4.609, 15.86], [4.019, 5.81, 21.81], [9.442, 6.049, 17.742], [4.021, 7.177, 23.284], [3.95, 0.82, 19.659], [9.268, 9.946, 21.522], [4.02, 4.369, 23.337], [2.793, 5.635, 13.341], [5.77, 9.944, 21.522], [5.81, 2.32, 19.18], [7.487, 0.882, 19.589], [7.439, 6.063, 19.466], [0.518, 1.929, 23.289], [4.077, 10.016, 16.157], [9.269, 7.481, 19.204], [2.269, 3.224, 22.914], [9.202, 3.488, 17.367], [7.518, 9.62, 23.339], [0.516, 9.622, 23.34], [9.213, 8.875, 17.679], [1.572, 7.309, 11.712], [2.243, 7.39, 19.226], [2.268, 8.474, 22.915], [4.02, 9.619, 23.338], [0.519, 4.372, 23.341], [7.499, 8.652, 19.538], [7.519, 1.929, 23.288], [0.485, 8.556, 19.457], [4.018, 1.927, 23.283], [2.269, 4.696, 21.525], [9.268, 1.975, 21.332], [5.769, 8.472, 22.911], [9.268, 8.473, 22.912], [2.242, 8.866, 17.746], [3.789, 10.129, 17.988], [5.794, 9.895, 14.134], [6.191, 2.412, 14.245], [7.606, 3.41, 19.414], [9.564, 1.659, 15.608], [5.877, 3.795, 17.67], [8.727, 2.358, 13.484], [2.261, 0.818, 17.72], [1.755, 4.755, 11.579], [2.094, 8.129, 14.707], [8.754, 6.372, 14.313], [5.255, 6.438, 17.585], [2.837, 7.475, 13.236], [0.565, 2.991, 12.288], [9.645, 2.263, 11.576], [7.539, 0.581, 16.05], [3.664, 1.895, 15.256], [2.418, 3.421, 15.538], [2.214, 10.542, 14.92], [4.663, 7.92, 12.721], [7.095, 3.857, 12.073], [7.846, 4.512, 14.544], [5.162, 7.52, 15.134]]}, "notes_on_the_results": {"known_limit": "Where our DFT code holds a lanthanide's 4f shell in the core, it uses pslibrary's PAW files with an added f projector. That projector was set by agreement with VASP, so a repeat in VASP isn't wholly independent. "}, "run_times": ["melt and quench of 2 cells with the learned potential PET-MAD, 64 runs (168 atoms): 1,987 to 5,715 s each on 4 vCPUs (AMD EPYC, Intel Xeon).", "r²SCAN relaxation in our DFT code, 127 runs (168 atoms): 121 to 622 s each on 16 vCPUs (AMD EPYC, Intel Xeon).", "HSE06 single point in our DFT code, 4 runs (168 atoms): 424 to 1,151 s each on 16 vCPUs (AMD EPYC, Intel Xeon)."]}